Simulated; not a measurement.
{"formula": "La3Ir8Sn", "space_group": "R3m", "property": "electric field gradients and quadrupole couplings", "method": {"name": "r²SCAN", "program": "dft", "known_error": "These runs use's own PAW data, which differ from the ground state's."}, "notes": ["The gradients are for atoms at rest. Vzz is the tensor's principal value of largest size. A coupling is the size of eQVzz/h, for the isotope's tabulated quadrupole moment Q (Stone, IAEA, INDC(NDS)-0833, 2021). A site's number counts its element's sites in the structure's order.", "Spin–orbit coupling is left out, which can move the gradients at and beside Ir and Sn. In our tests it moved some heavy elements' by next to nothing, and Bi's in Bi₂Se₃ by over half.", "At La1, La2, La3 and Sn, a coarser mesh of k-points may change the gradient by up to a quarter, or by 0.04 × 10²¹ V/m² where it is small."], "structure": {"cell": {"a": 5.434, "c": 26.398}, "sites": [["La", "3a", 0, 0, 0], ["La", "3a", 0, 0, 0.1274], ["La", "3a", 0, 0, 0.5081], ["Ir", "3a", 0, 0, 0.3133], ["Ir", "3a", 0, 0, 0.8139], ["Ir", "9b", 0.166, 0.834, 0.8987], ["Ir", "9b", 0.1672, 0.8328, 0.3969], ["Sn", "3a", 0, 0, 0.6343]], "relaxed_in": "r²SCAN", "starting_structure": "a calculated one from the Alexandria database"}, "values": {"sites": {"La1": {"Vzz_1e21_V_per_m2": 6.75, "asymmetry": 0.0, "isotope": "139La", "quadrupole_coupling_size_MHz": 33.6, "highest_NQR_line_MHz": 7.2}, "La2": {"Vzz_1e21_V_per_m2": 0.44, "asymmetry": 0.0, "isotope": "139La", "quadrupole_coupling_size_MHz": 2.19, "highest_NQR_line_MHz": 0.468}, "La3": {"Vzz_1e21_V_per_m2": -2.65, "asymmetry": 0.0, "isotope": "139La", "quadrupole_coupling_size_MHz": 13.2, "highest_NQR_line_MHz": 2.83}, "Ir1": {"Vzz_1e21_V_per_m2": -22.0, "asymmetry": 0.0, "Vzz_axis": "along c", "isotope": "191Ir", "quadrupole_coupling_size_MHz": 433, "highest_NQR_line_MHz": 217}, "Ir2": {"Vzz_1e21_V_per_m2": -24.7, "asymmetry": 0.0, "Vzz_axis": "along c", "isotope": "191Ir", "quadrupole_coupling_size_MHz": 488, "highest_NQR_line_MHz": 244}, "Ir3": {"Vzz_1e21_V_per_m2": -24.4, "asymmetry": 0.1, "Vzz_axis": "at 35° to its shortest bond (to Ir)", "isotope": "191Ir", "quadrupole_coupling_size_MHz": 482, "highest_NQR_line_MHz": 241}, "Ir4": {"Vzz_1e21_V_per_m2": -25.1, "asymmetry": 0.15, "Vzz_axis": "at 35° to its shortest bond (to Ir)", "isotope": "191Ir", "quadrupole_coupling_size_MHz": 494, "highest_NQR_line_MHz": 248}, "Sn": {"Vzz_1e21_V_per_m2": -6.24, "asymmetry": 0.0}}}, "ground_state": {"method": "r²SCAN", "program": "dft", "energy_above_hull_meV_per_atom": 83, "magnetic_order": "none"}, "notes_on_the_results": {"notes": ["By Löwdin's projections in the DFT code, Ir2's d orbitals hold 7.96 electrons, and dxy + dx²−y² − (dxz + dyz)/2 − dz² is +0.27, with z along the axis of Vzz; Ir3's d orbitals hold 7.97 electrons, and dxy + dx²−y² − (dxz + dyz)/2 − dz² is +0.27, with z along the axis of Vzz; Ir4's d orbitals hold 7.98 electrons, and dxy + dx²−y² − (dxz + dyz)/2 − dz² is +0.26, with z along the axis of Vzz. These counts move charge from anions to cations, so they compare only between sites with like neighbours, and to about 0.03 electron. A positive imbalance makes Vzz more positive, but uneven p orbitals, which aren't counted, often outweigh it.", "The gradient at Ir1, Ir2, Ir3 and Ir4 is less sure than the known error says."]}, "run_times": {"this_property": ["r²SCAN single point with electric field gradients (12 atoms, 864 k-points): 2.9 min on 4 vCPUs (Intel Xeon).", "r²SCAN single point with electric field gradients on a coarser k-mesh as a check (12 atoms, 500 k-points): 68 s on 4 vCPUs (Intel Xeon).", "r²SCAN single point (12 atoms, 500 k-points): 44 s on 4 vCPUs (AMD EPYC).", "Together these used 19 vCPU-minutes."]}}